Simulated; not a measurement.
{"material": "amorphous SiO₂/largely crystalline HfO₂ with an oxide layer of 50% Pm and 50% Sm, at 10.9×10¹⁴ cations/cm²", "family": "thinner and thicker dipole layers between amorphous silica and largely crystalline hafnia", "design": {"dopant": "Pm", "codopant": "Sm", "share": 50, "cations": 12}, "added_cations_1e14_per_cm2": {"Pm": 5.44, "Sm": 5.44}, "method": "Learned potentials made this structure. NEP89 quenched the two films, and PET-MAD relaxed them, and then, with every mass set to 25 u, melted the middle of the stack at 5000 K, held it at 3200 K for 4.5 ps, cooled it to 1400 K in 9 ps and then to 100 K, and relaxed it. r²SCAN in our DFT code at 500 eV (PAW, Γ point, dipole correction) then relaxed it for up to 12 steps, towards 0.12 eV/Å. Atoms tagged 0 stayed where the potentials put them, and those tagged 2 moved as one body. The undoped stacks' and crystalline oxides' values were calculated beforehand in our DFT code, with the same PAW files. A threshold shift is the vacuum step of a blank, which is the same stack with a layer of HfO₂, less this stack's. The learned potential is poor for open 4f shells, so it melted La in place of Pm, and only the DFT relaxation tells the two apart. There Pm is trivalent, with its 4f electrons held in the core, so their levels are left out of the gap. The learned potential is poor for open 4f shells, so it melted Y in place of Sm, and only the DFT relaxation tells the two apart. There Sm is trivalent, with its 4f electrons held in the core, so their levels are left out of the gap. The blank's layer has as many cations as this one. What HSE06 adds to the blank is taken from a blank with eight. No cell was tested for whether bonds still join the silica to the hafnia.", "check_against_measurements": "At this dose the method failed its check. With La, Al and Y, mean shifts from the blank were 0.37 V off, where predicting no shift gives 0.29, though the three came out in the measured order. From the stack with no layer, which wasn't the check's zero, they were 0.20 V off. The measured values were interpolated or scaled from other doses, and the other elements and quantities are unchecked at this one. No measured shift was compared for Pm. No measured shift was compared for Sm.", "limits": "There is no silicon channel, gate metal or fixed charge, and the layer was put at the interface by hand. The potentials have no explicit long-range electrostatics. PET-MAD's energies favour large dipoles more than r²SCAN's do, so it probably exaggerates differences between layers. The slab's free faces can set its gap. The melt's height is fixed by an assumed volume for each oxide, which the added thickness mostly repeats.", "note": "This is one small glass. Its step scatters from glass to glass by 0.6 to 1.2 V, depending on the layer, so only the mean of many is a prediction. A state's shares are as our DFT code divides it among the atoms, and another division would give other shares.", "caution": "Some of these results are doubtful; see the notes after them.", "zero_of_the_shifts": "The blank only adds HfO₂ to HfO₂, which should shift nothing, yet its vacuum step lies 0.41 ± 0.05 V from that of the stack with no layer, for an unknown cause. So the zero of these shifts is unsure by about that much, and those from the blank were mostly more negative than the measured ones.", "threshold_shift_of_all_cells_V": {"mean": -0.766, "standard_error": 0.071, "cells": 128, "mean_from_the_stack_with_no_layer": -0.356}, "r2SCAN": {"vacuum_step_hafnia_less_silica_eV": -0.531, "slab_gap_eV": 4.167, "highest_filled_state_shares": {"O": 0.94, "Si": 0.01, "Hf": 0.03, "Sm": 0.0, "Pm": 0.02}, "lowest_empty_state_shares": {"O": 0.53, "Si": 0.06, "Hf": 0.33, "Sm": 0.04, "Pm": 0.04}, "threshold_shift_V": -1.225, "largest_force_left_eV_per_angstrom": 0.311, "dopants": {"Pm": {"effective_coordination_number": 5.5, "oxygen_bond_angstrom": 2.402, "share_of_its_oxygens_on_Si": 0.22, "share_of_its_oxygens_on_Hf": 0.57}, "Sm": {"effective_coordination_number": 5.33, "oxygen_bond_angstrom": 2.325, "share_of_its_oxygens_on_Si": 0.61, "share_of_its_oxygens_on_Hf": 0.17}}, "Si_O_Si_bridges": 41, "oxygens_on_one_Si": 14, "O_O_bonds": 0}, "structure_from_the_learned_potentials": {"cell_angstrom": [10.5, 10.5, 31.0], "elements": "O O O O O O O O O Si O O Si Si O Si Si Si O O O O O O O Si O O O O O Si O O O O O O O O O O Si Si Si O Si O O O Si O O O Si Si O O Si Si Si O Si O Si Si O O Si O Si Si O Hf O O Hf Hf Hf O O Hf Hf O O O O Hf O O O O Hf Hf Hf Hf Hf O O O O Hf Hf O O O Hf O Hf O O O Hf Hf O O Hf O O Hf O Hf O O O Hf Hf O O O O O O Hf O O O O O O O O O O O Sm O O O O Pm Pm O Sm Sm O Pm O Sm Pm O O O Pm O O O Sm O Sm O Pm O O", "tags": "011011101101010001010010001001110010000111001101111111010001000001001111211122121221111211221111112221122222122211212222221212211111221222121111111111111111111111111111111111", "positions_angstrom": [[2.528, 2.356, 7.934], [2.109, 9.482, 11.751], [9.947, 0.378, 10.746], [9.384, 2.866, 5.661], [3.81, 3.65, 10.876], [6.921, 6.969, 17.03], [0.465, 7.815, 13.013], [5.701, 1.542, 8.32], [5.23, 4.785, 12.552], [3.114, 7.391, 9.699], [9.777, 0.232, 5.931], [2.347, 7.077, 11.076], [1.121, 2.605, 8.708], [2.318, 5.986, 14.952], [4.651, 5.591, 5.392], [5.046, 5.304, 8.546], [5.757, 1.38, 6.707], [10.459, 9.808, 9.676], [10.267, 6.33, 7.747], [8.095, 1.02, 12.532], [6.161, 8.542, 8.049], [0.676, 4.146, 8.552], [3.467, 0.993, 10.84], [8.3, 8.687, 6.38], [2.06, 7.514, 8.532], [2.782, 2.344, 6.316], [5.761, 2.185, 11.11], [6.246, 7.569, 5.606], [6.214, 5.723, 7.514], [0.102, 8.376, 10.436], [1.531, 10.235, 9.313], [8.81, 4.391, 11.425], [2.756, 3.814, 5.628], [6.211, 10.37, 6.232], [7.912, 1.641, 9.835], [10.495, 1.789, 7.867], [9.468, 9.701, 8.386], [2.093, 6.323, 6.222], [4.251, 1.66, 6.094], [3.842, 8.973, 9.783], [1.443, 2.419, 10.274], [6.022, 7.879, 10.94], [6.706, 8.83, 6.552], [8.045, 3.649, 6.248], [2.723, 10.16, 10.422], [7.319, 6.722, 14.381], [3.29, 5.213, 6.21], [3.69, 6.515, 14.219], [2.318, 2.579, 12.768], [4.444, 6.599, 9.367], [5.554, 3.889, 11.165], [5.751, 4.367, 9.59], [6.091, 10.286, 10.126], [9.427, 4.994, 12.792], [1.117, 7.121, 7.261], [8.816, 1.449, 11.187], [1.428, 1.684, 5.667], [7.371, 4.934, 5.42], [9.78, 4.975, 8.513], [2.787, 2.487, 11.224], [6.162, 5.963, 5.909], [6.855, 2.518, 6.271], [9.676, 9.382, 6.815], [8.59, 4.231, 7.688], [10.389, 1.69, 6.235], [5.728, 8.792, 9.669], [3.717, 4.89, 7.74], [0.492, 8.458, 6.57], [7.206, 5.886, 15.793], [9.293, 5.164, 10.054], [6.318, 1.361, 9.811], [1.169, 8.123, 11.66], [3.542, 9.029, 25.608], [3.524, 4.078, 20.37], [0.04, 0.251, 17.971], [9.366, 8.217, 16.037], [1.792, 2.629, 25.178], [1.793, 7.878, 25.176], [0.132, 4.272, 20.011], [7.044, 6.588, 25.545], [5.238, 2.89, 19.975], [3.542, 5.214, 24.078], [5.293, 7.877, 25.177], [0.083, 8.009, 21.282], [1.615, 2.811, 20.195], [9.162, 3.028, 20.552], [5.323, 5.419, 19.92], [0.046, 10.464, 24.077], [5.97, 9.154, 14.156], [6.983, 2.651, 21.701], [0.04, 3.779, 25.602], [5.291, 9.344, 23.788], [1.96, 1.209, 21.473], [5.245, 1.491, 21.5], [5.253, 6.882, 21.348], [10.353, 9.553, 19.695], [7.068, 3.976, 20.177], [6.77, 9.88, 17.945], [0.043, 6.59, 25.544], [3.544, 1.339, 25.55], [1.793, 4.093, 23.786], [6.946, 9.402, 19.948], [3.653, 9.447, 19.385], [8.795, 9.348, 23.784], [1.795, 1.366, 23.596], [8.796, 6.619, 23.59], [8.792, 2.627, 25.171], [0.044, 9.031, 25.602], [8.631, 1.392, 21.533], [7.04, 3.778, 25.597], [5.289, 1.365, 23.59], [7.044, 1.338, 25.541], [8.736, 6.831, 21.372], [1.74, 6.839, 21.501], [5.292, 6.616, 23.593], [5.366, 8.08, 19.602], [5.291, 2.628, 25.171], [8.792, 4.096, 23.783], [8.798, 1.368, 23.588], [0.042, 5.213, 24.076], [1.795, 6.615, 23.593], [7.043, 10.461, 24.075], [0.024, 0.494, 21.855], [3.543, 3.78, 25.604], [3.358, 7.932, 21.049], [7.042, 5.213, 24.076], [3.543, 10.462, 24.082], [1.849, 5.505, 20.005], [0.121, 3.882, 18.081], [5.266, 0.214, 19.896], [3.255, 8.21, 17.875], [3.519, 2.614, 21.783], [1.796, 9.342, 23.784], [8.794, 7.88, 25.173], [6.974, 0.124, 21.898], [3.542, 6.588, 25.548], [0.043, 1.338, 25.548], [5.29, 4.094, 23.782], [1.817, 10.16, 20.085], [7.043, 9.029, 25.601], [7.122, 5.433, 21.851], [10.49, 5.44, 21.904], [8.599, 8.156, 19.588], [8.635, 0.223, 19.909], [7.432, 0.852, 15.741], [4.423, 4.063, 14.459], [5.9, 4.94, 15.832], [3.558, 4.067, 18.35], [2.94, 4.833, 15.962], [4.787, 2.134, 15.288], [1.314, 9.141, 16.694], [2.034, 2.787, 17.261], [0.438, 8.082, 18.443], [9.863, 6.594, 14.365], [9.209, 6.822, 17.849], [7.257, 4.133, 11.472], [4.506, 6.21, 17.728], [3.605, 0.127, 21.971], [0.4, 3.26, 13.53], [6.172, 0.878, 13.725], [0.351, 2.403, 15.53], [1.239, 5.168, 14.046], [8.823, 5.517, 19.744], [9.108, 2.003, 17.146], [9.585, 2.885, 11.488], [7.346, 3.054, 18.39], [8.714, 5.336, 16.082], [7.34, 9.086, 15.99], [1.371, 7.054, 15.696], [5.574, 7.204, 13.063], [3.393, 0.539, 17.949], [5.547, 1.513, 17.623], [7.006, 7.96, 21.563], [3.592, 5.483, 21.95]]}, "structure_after_r2SCAN": {"cell_angstrom": [10.5, 10.5, 31.0], "elements": "O O O O O O O O O Si O O Si Si O Si Si Si O O O O O O O Si O O O O O Si O O O O O O O O O O Si Si Si O Si O O O Si O O O Si Si O O Si Si Si O Si O Si Si O O Si O Si Si O Hf O O Hf Hf Hf O O Hf Hf O O O O Hf O O O O Hf Hf Hf Hf Hf O O O O Hf Hf O O O Hf O Hf O O O Hf Hf O O Hf O O Hf O Hf O O O Hf Hf O O O O O O Hf O O O O O O O O O O O Sm O O O O Pm Pm O Sm Sm O Pm O Sm Pm O O O Pm O O O Sm O Sm O Pm O O", "tags": "011011101101010001010010001001110010000111001101111111010001000001001111211122121221111211221111112221122222122211212222221212211111221222121111111111111111111111111111111111", "positions_angstrom": [[2.528, 2.356, 7.934], [2.251, 9.652, 11.624], [10.039, 0.397, 10.665], [9.384, 2.866, 5.661], [3.85, 3.637, 10.628], [6.954, 6.571, 16.648], [0.784, 8.03, 13.13], [5.701, 1.542, 8.32], [5.164, 4.773, 12.341], [3.134, 7.377, 9.678], [9.777, 0.232, 5.931], [2.454, 7.18, 11.12], [1.121, 2.605, 8.708], [2.23, 5.69, 14.779], [4.651, 5.591, 5.392], [5.046, 5.304, 8.546], [5.757, 1.38, 6.707], [10.512, 9.781, 9.637], [10.267, 6.33, 7.747], [8.391, 1.258, 12.487], [6.161, 8.542, 8.049], [0.676, 4.146, 8.552], [3.604, 1.006, 10.412], [8.3, 8.687, 6.38], [2.06, 7.514, 8.532], [2.782, 2.344, 6.316], [5.784, 2.15, 11.119], [6.246, 7.569, 5.606], [6.214, 5.723, 7.514], [0.191, 8.417, 10.517], [1.559, 10.172, 9.158], [8.786, 4.346, 11.21], [2.756, 3.814, 5.628], [6.211, 10.37, 6.232], [7.874, 1.475, 9.724], [10.495, 1.789, 7.867], [9.468, 9.701, 8.386], [2.093, 6.323, 6.222], [4.251, 1.66, 6.094], [3.894, 8.935, 9.658], [1.478, 2.372, 10.263], [6.114, 7.776, 10.796], [6.706, 8.83, 6.552], [8.045, 3.649, 6.248], [2.807, 10.166, 10.199], [7.306, 6.614, 14.046], [3.29, 5.213, 6.21], [3.539, 6.504, 14.237], [2.618, 2.372, 12.602], [4.418, 6.506, 9.436], [5.584, 3.864, 11.033], [5.826, 4.286, 9.456], [6.051, 10.249, 10.177], [9.46, 4.757, 12.587], [1.117, 7.121, 7.261], [8.882, 1.473, 10.993], [1.428, 1.684, 5.667], [7.371, 4.934, 5.42], [9.78, 4.975, 8.513], [2.936, 2.413, 11.02], [6.162, 5.963, 5.909], [6.855, 2.518, 6.271], [9.676, 9.382, 6.815], [8.59, 4.231, 7.688], [10.389, 1.69, 6.235], [5.761, 8.77, 9.638], [3.717, 4.89, 7.74], [0.492, 8.458, 6.57], [7.207, 5.592, 15.346], [9.219, 5.328, 9.977], [6.279, 1.303, 9.804], [1.338, 8.283, 11.7], [3.621, 8.55, 24.968], [3.642, 3.609, 19.686], [0.265, -0.054, 17.437], [9.478, 8.027, 15.658], [1.872, 2.15, 24.537], [1.872, 7.399, 24.535], [0.221, 3.804, 19.438], [7.124, 6.11, 24.904], [5.389, 2.45, 19.404], [3.621, 4.735, 23.437], [5.372, 7.398, 24.536], [0.176, 7.539, 20.71], [1.687, 2.3, 19.486], [9.252, 2.57, 19.957], [5.363, 4.975, 19.253], [0.125, 9.985, 23.436], [5.97, 9.107, 13.774], [7.088, 2.182, 21.113], [0.12, 3.3, 24.961], [5.371, 8.865, 23.148], [2.061, 0.738, 20.848], [5.328, 1.041, 20.89], [5.315, 6.423, 20.707], [10.464, 9.173, 19.153], [7.196, 3.532, 19.603], [6.704, 9.584, 17.457], [0.123, 6.111, 24.904], [3.623, 0.86, 24.91], [1.872, 3.614, 23.146], [7.02, 8.969, 19.363], [3.744, 8.984, 18.714], [8.874, 8.869, 23.144], [1.874, 0.888, 22.956], [8.875, 6.14, 22.95], [8.872, 2.148, 24.53], [0.123, 8.552, 24.961], [8.705, 0.93, 20.895], [7.119, 3.299, 24.957], [5.369, 0.886, 22.95], [7.123, 0.859, 24.901], [8.82, 6.419, 20.766], [1.836, 6.361, 20.858], [5.372, 6.137, 22.952], [5.443, 7.646, 18.991], [5.37, 2.149, 24.531], [8.871, 3.617, 23.142], [8.878, 0.889, 22.948], [0.121, 4.734, 23.435], [1.874, 6.136, 22.952], [7.122, 9.982, 23.435], [0.097, 0.006, 21.183], [3.622, 3.302, 24.963], [3.429, 7.47, 20.401], [7.121, 4.734, 23.435], [3.622, 9.984, 23.441], [1.956, 5.025, 19.334], [0.11, 3.475, 17.523], [5.272, -0.209, 19.312], [3.374, 7.762, 17.186], [3.586, 2.163, 21.108], [1.875, 8.863, 23.144], [8.873, 7.401, 24.532], [7.059, -0.352, 21.252], [3.622, 6.109, 24.907], [0.122, 0.86, 24.907], [5.37, 3.615, 23.141], [1.954, 9.711, 19.505], [7.122, 8.55, 24.961], [7.171, 4.975, 21.224], [10.611, 4.96, 21.284], [8.727, 7.771, 19.026], [8.699, -0.157, 19.218], [7.559, 0.629, 15.404], [4.194, 3.654, 14.066], [5.863, 4.698, 15.317], [3.746, 3.351, 17.715], [2.896, 4.512, 15.695], [4.927, 1.789, 14.925], [1.403, 8.762, 16.179], [2.014, 2.089, 16.976], [0.663, 7.764, 17.982], [9.88, 6.473, 13.951], [9.546, 6.31, 17.29], [7.249, 4.1, 11.363], [4.607, 5.778, 17.143], [3.687, -0.32, 21.379], [0.426, 2.945, 13.213], [6.374, 0.752, 13.492], [0.464, 1.98, 15.155], [1.374, 4.937, 13.619], [8.918, 5.077, 19.198], [9.209, 1.583, 16.74], [9.608, 2.933, 10.919], [7.441, 2.637, 17.809], [8.711, 5.002, 15.499], [7.373, 8.75, 15.572], [1.084, 6.501, 15.588], [5.39, 7.088, 12.886], [3.378, 0.097, 17.32], [5.606, 1.217, 17.164], [7.072, 7.492, 20.951], [3.67, 5.022, 21.308]]}, "notes_on_the_results": {"known_limit": "Where our DFT code holds a lanthanide's 4f shell in the core, it uses pslibrary's PAW files with an added f projector. That projector was set by agreement with VASP, so a repeat in VASP isn't wholly independent. "}, "run_times": ["melt and quench of 2 cells with the learned potential PET-MAD, 64 runs (174 atoms): 3,325 to 5,804 s each on 4 vCPUs (AMD EPYC, Intel Xeon).", "r²SCAN relaxation in our DFT code, 128 runs (174 atoms): 193 to 1,130 s each on 16 vCPUs (AMD EPYC, Intel Xeon).", "HSE06 single point in our DFT code, 4 runs (174 atoms): 570 to 1,102 s each on 16 vCPUs (AMD EPYC, Intel Xeon)."]}